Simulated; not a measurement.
{"formula": "WB", "space_group": "I4_1/amd", "property": "the elastic constants, and the bulk, shear and Young's moduli", "method": {"name": "small strains, starting from the crystal as relaxed in AM05", "program": "VASP 6.6.1", "run_in": "AM05", "as_run": ["VASP strained the relaxed crystal, in AM05."], "in_general": "The cell is strained slightly along each independent direction, its atoms are relaxed, and the elastic constants are read from the stresses, in the ground state's own method and magnetic order. The moduli are Hill's means for a dense polycrystal at 0 K. They say how a perfect crystal gives at first, and nothing of when it yields or breaks. Our DFT code, VASP or ABINIT gives the forces and stresses, and our own scripts fit the constants to them. Outside our DFT code they also relax the atoms, and they correct VASP's stress for its cutoff."}, "notes": ["VASP strained the relaxed crystal, in AM05."], "structure": {"origin_choice": 2, "cell": {"a": 3.115, "c": 16.822}, "sites": [["W", "8e", 0, 0.25, 0.072], ["B", "8e", 0, 0.25, 0.2186]], "relaxed_in": "AM05", "starting_structure": "a measured one from the Crystallography Open Database"}, "values": {"bulk_modulus_in_GPa": 368, "shear_modulus_in_GPa": 223, "Young's_modulus_in_GPa": 557}, "notes_on_the_results": {"notes": ["Elastic constants in GPa (atoms relaxed under strains of about 2%, x along a and y in the plane of a and b): C₁₁ = 600, C₁₂ = 253, C₁₃ = 244, C₃₃ = 626, C₄₄ = 248, C₆₆ = 279.", "A polycrystal, by Hill's mean: bulk modulus 368 GPa, shear modulus 223 GPa, Young's modulus 557 GPa, Poisson's ratio 0.25."]}, "run_times": {"this_calculation": ["The learned potential PET-OMat, finite-difference Hessian to precondition DFT's relaxation, 4 runs (8 atoms): 11 to 12 s each on 4 vCPUs (AMD EPYC), summing to 45 s.", "VASP, AM05 relaxation in a fixed cell for the elastic constants, 4 runs (8 atoms, 22×22×22 k-mesh): from 33 min (2 steps) to 91 min (3 steps) on 16 vCPUs, summing to 3.8 h.", "Together these used 61 vCPU-hours."]}}